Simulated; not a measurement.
{"film": "amorphous InGaZnO₄ of low density (5.24 g/cm³)", "defect": "an oxygen vacancy", "method": "Plane-wave PAW DFT in VASP 6.6.1, with the potentials In_d, Ga_d_GW, Zn, O and H, at 450 eV, in a periodic amorphous cell of about 72 metal atoms, made self-consistent at the one k-point (¼, ¼, ¼). Each run begins with a rough one in PBEsol, which in a charged cell gives a BRMIX warning, as it starts from neutral atoms. Every run is a single point at a structure that r²SCAN relaxed in our DFT code, in a cell that a learned potential had quenched. A defect's structure is a minimum from a search about one site. It needn't be the lowest there, nor its charge the stable one. The cell has one defect for about 100 O, and a uniform background cancels any charge. Its O are matched to the perfect film's by the least movement, which also names any vacant site, and a distance from the defect is from the nearest of that site and its H. The O K edge is the absorption of X-rays by one O's 1s electron, in the dipole approximation, as the mean of three polarisations. The cell is made self-consistent, without spin, with a whole 1s electron or half of one taken from that O and from the cell, in the meta-GGA r²SCAN or LAK. With that density held, the empty levels are found at four special k-points. A line's energy is its level, plus the cost in total energy of the whole hole in the same functional, plus one constant for each method, which puts crystalline ZnO's highest peak at 537.6 eV, the median of seven published spectra, which span 1.1 eV. Lines are Gaussians, 1 eV wide at half height, and there are no vibrations or excitations of a second electron. Everything is for 528 to 548 eV. The edge is where the cross-section first reaches 0.25 Mb, the mean energy is weighted by it, and a peak is a maximum that stands out by 3% of the highest. An initial-state shift is the depth of r²SCAN's 1s level with no hole, less the mean in the perfect cell. For that, the levels of the half of the atoms that lie furthest from the defect are aligned with the perfect cell's. The O is the hydroxyl's, or at a vacancy the one within 4 Å whose level the vacancy changes most, up or down. It's compared with the O at the same site of the perfect film. A film's spectrum would be the mean over all its O. The initial-state shifts aren't corrected for the charged defect's periodic images or background. In, Ga and Zn count as bonded to O within 2.65, 2.35 and 2.5 Å, and to H within 2.45, 2.2 and 2.25, and H to O within 1.3.", "film's_making": "The film is modelled by 8 cubic, periodic and stoichiometric cells of 168 atoms, with no surface and no hydrogen of their own. A learned potential cooled each from a melt, at 10 K/ps from 1,900 to 700 K, in a swollen box that it then released, which left it less dense, with wider voids. r²SCAN relaxed the cells to zero pressure, though a cube keeps a shear stress of about 1 GPa, and aged them: it put a vacancy (neutral, and +2) or a proton at each O, or a hydride beside each metal atom, relaxed, undid that and relaxed again, and kept any form that was over 0.04 eV lower with no O–O or metal–metal bond. A wider search can still find lower ones. A sputtered or ALD film isn't made so, and its structure may differ.", "known_errors": "At three sites in r²SCAN with a whole hole, a 3×3×3 mesh in place of the four k-points changed the cross-section by 1% on average, and moved the edge and peaks by at most 0.1 eV, though a faint peak can come or go. No larger cell was tried, and no second code has repeated a spectrum.", "lab_check": "Six measured peaks of crystalline β-Ga₂O₃, In₂O₃ and Mg(OH)₂ were compared with our nearest ones. On the scale that we had fixed beforehand, from the highest peaks of ZnO and MgO, r²SCAN's with a whole hole were 1.0 eV off on average, or 30% of the peaks' spacing, which misses our bar of 15%. That matched different peaks of MgO, so after seeing the spectra we set the scale here on ZnO alone. On it the miss is 0.5 eV (15%) with a whole hole in either functional, which is no fresh test. Half a hole does as well on the oxides, but gives no separate first peak in the hydroxide. The heights weren't checked, and we found no measured spectrum of a film like these or of a defect.", "series": "O K edges: oxygen vacancies in amorphous InGaZnO₄ of low density (5.24 g/cm³)", "cell": {"name": "cell 2, site 101, from a later search", "atoms_with_no_defect": "In24 Ga24 Zn24 O96", "side_Å": 13.11, "film's_density_g/cm³": 5.24}, "charge": "+2", "metals_about_the_vacant_site_in_the_perfect_film": "InGaZn", "atoms_within_4_Å_of_the_defect_or_described_below,_by_their_numbers_in_this_cell,_xyz_in_Å": "the vacant site: 0.00 0.00 0.00; O 109: 0.20 1.81 1.11; Ga 32: 1.81 0.99 1.13; O 75: -2.11 0.54 -1.04; In 9: -1.84 1.29 1.00; Zn 71: -0.76 -2.27 -1.11; Ga 29: -1.09 0.55 -2.56; O 120: 1.96 -0.65 1.98; O 90: -0.80 -0.17 2.82; O 79: -0.42 -1.19 -2.67; O 157: 2.73 1.13 -0.42; O 100: 0.64 -3.07 -0.14; O 161: 0.38 1.65 -2.77; Zn 66: 2.21 1.01 -2.29; Zn 56: 1.78 -2.55 1.26; O 150: -3.12 -0.37 1.25; Ga 25: 0.72 -1.09 3.31; Ga 47: -3.43 -0.83 -0.66; O 155: -2.58 -2.50 -0.65; Zn 67: -2.26 -1.41 2.76; O 139: -1.86 3.34 0.39; O 162: 2.78 -0.86 -2.54", "O": "atom 109", "is": "the most changed O within 4 Å", "neighbours_(and_how_many_O_each_metal_has)": "Ga at 1.81 Å (4 O), In at 2.06 Å (5 O), In at 2.11 Å (6 O)", "from_the_defect_Å": 2.13, "in_the_perfect_film": "Ga at 1.91 Å (5 O), In at 2.03 Å (5 O), In at 2.15 Å (7 O), In at 2.51 Å (6 O)", "moved_from_there_Å": 0.71, "initial-state_shift_in_r²SCAN_eV": 0.57, "of_which_the_change_from_the_perfect_film_eV": 0.47, "absorption_in_the_perfect_film": {"cross-section_in_Mb_at_every_0.5_eV_from_528_eV": {"r²SCAN, whole hole": "0.00 0.00 0.00 0.00 0.00 0.04 0.15 0.29 0.39 0.46 0.56 0.72 1.07 1.16 0.85 0.65 0.64 0.69 0.60 0.50 0.49 0.53 0.58 0.60 0.64 0.70 0.69 0.62 0.52 0.44 0.39 0.36 0.39 0.43 0.40 0.33 0.29 0.32 0.36 0.39 0.41", "r²SCAN, half a hole": "0.00 0.00 0.00 0.00 0.01 0.06 0.16 0.31 0.45 0.53 0.55 0.73 1.05 1.07 0.89 0.83 0.90 0.84 0.68 0.60 0.63 0.67 0.68 0.68 0.73 0.81 0.84 0.77 0.68 0.56 0.46 0.45 0.51 0.51 0.43 0.35 0.35 0.38 0.42 0.44 0.44", "LAK, whole hole": "0.00 0.00 0.00 0.00 0.01 0.07 0.19 0.30 0.34 0.41 0.51 0.69 1.07 1.14 0.84 0.65 0.65 0.65 0.54 0.47 0.48 0.53 0.56 0.56 0.58 0.65 0.66 0.61 0.52 0.45 0.40 0.37 0.39 0.42 0.38 0.32 0.29 0.31 0.35 0.39 0.40"}, "peaks_in_eV_(and_Mb)": {"r²SCAN, whole hole": "534.3 (1.19), 536.4 (0.69), 540.6 (0.70), 544.5 (0.43)", "r²SCAN, half a hole": "534.3 (1.11), 536.1 (0.91), 540.9 (0.84), 544.2 (0.53)", "LAK, whole hole": "534.3 (1.18), 540.8 (0.66), 544.5 (0.42)"}, "edge_eV": {"r²SCAN, whole hole": 531.37, "r²SCAN, half a hole": 531.31, "LAK, whole hole": 531.24}, "mean_energy_eV": {"r²SCAN, whole hole": 538.64, "r²SCAN, half a hole": 538.81, "LAK, whole hole": 538.64}}, "absorption_with_the_defect": {"cross-section_in_Mb_at_every_0.5_eV_from_528_eV": {"r²SCAN, whole hole": "0.00 0.00 0.00 0.00 0.00 0.00 0.02 0.08 0.22 0.49 0.82 0.99 1.03 0.97 0.73 0.64 0.80 0.95 0.89 0.66 0.53 0.49 0.44 0.48 0.53 0.53 0.49 0.46 0.43 0.41 0.41 0.38 0.35 0.36 0.38 0.37 0.36 0.38 0.40 0.42 0.41", "r²SCAN, half a hole": "0.00 0.00 0.00 0.00 0.00 0.01 0.04 0.12 0.26 0.47 0.71 0.86 0.99 0.95 0.74 0.76 0.98 1.18 1.08 0.84 0.73 0.62 0.59 0.62 0.64 0.63 0.60 0.56 0.54 0.55 0.52 0.43 0.40 0.43 0.43 0.41 0.41 0.44 0.46 0.46 0.44", "LAK, whole hole": "0.00 0.00 0.00 0.00 0.00 0.00 0.03 0.10 0.28 0.58 0.83 0.93 0.98 0.92 0.70 0.66 0.84 0.95 0.82 0.59 0.49 0.45 0.43 0.47 0.51 0.49 0.46 0.43 0.41 0.40 0.40 0.37 0.33 0.35 0.38 0.37 0.36 0.38 0.40 0.41 0.41"}, "peaks_in_eV_(and_Mb)": {"r²SCAN, whole hole": "534.1 (1.03), 536.6 (0.96), 540.2 (0.54)", "r²SCAN, half a hole": "534.2 (1.01), 536.6 (1.19), 540.0 (0.64)", "LAK, whole hole": "534.1 (0.99), 536.5 (0.95), 540.0 (0.51)"}, "edge_eV": {"r²SCAN, whole hole": 532.07, "r²SCAN, half a hole": 531.97, "LAK, whole hole": 531.95}, "mean_energy_eV": {"r²SCAN, whole hole": 538.64, "r²SCAN, half a hole": 538.87, "LAK, whole hole": 538.59}}, "change_from_the_perfect_film_eV": {"edge": {"r²SCAN, whole hole": 0.7, "r²SCAN, half a hole": 0.66, "LAK, whole hole": 0.71}, "mean energy": {"r²SCAN, whole hole": 0.0, "r²SCAN, half a hole": 0.06, "LAK, whole hole": -0.05}}, "run_times": ["r²SCAN ground state, with core levels and field gradients, in VASP, 2 runs (167 to 168 atoms): 534 to 1,088 s each on 16 vCPUs (AMD EPYC, Intel Xeon).", "r²SCAN single point with a core hole, and its absorption at that density, in VASP, 2 runs (167 to 168 atoms): 1,620 to 1,903 s each on 16 vCPUs (Intel Xeon).", "r²SCAN single point with half a core hole, and its absorption at that density, in VASP, 2 runs (167 to 168 atoms): 1,389 to 3,220 s each on 16 vCPUs (AMD EPYC).", "LAK single point with a core hole, and its absorption at that density, in VASP, 2 runs (167 to 168 atoms): 2,336 to 2,796 s each on 16 vCPUs (AMD EPYC).", "LAK ground state, with core levels and field gradients, in VASP, 2 runs (167 to 168 atoms): 621 to 921 s each on 16 vCPUs (AMD EPYC, Intel Xeon)."]}